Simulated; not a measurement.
{"formula": "C10H15Cl2CrO", "space_group": "P-1", "property": "refractive index and optical absorption", "method": {"name": "r²SCAN+rVV10 by independent particles, moved to HSE06's gap, without excitons, local fields, phonons or spin–orbit coupling", "program": "dft", "known_error": "We have no test on magnets, and in our tests on 54 other crystals with direct gaps over 1.2 eV, it missed the refractive index measured below the gap by 3% on average."}, "notes": ["In a magnet one shift for all transitions is crude, and those within an ion's own shell, which colour many such crystals, are missing.", "The onsets share the error of HSE06's gap. In our tests on 44 magnetic insulators of 3d metals, HSE06 missed the measured gap, mostly an edge of absorption, by 0.7 eV on average, and was usually too wide.", "Coordinates of k are in the reciprocal axes of the conventional cell.", "The remaining notes are on the crystal's structure and ground state.", "Without a U, the gap in r²SCAN+rVV10 of a compound with moments on an open d shell can be several times too narrow.", "r²SCAN+rVV10 can choose the wrong magnetic order, or give one to a crystal that really has none."], "caution": "The crystal's structure or ground state is in some doubt; see the notes after the results.", "values": {"refractive_index_at_long_wavelengths": 1.8, "electronic_permittivity": 3.22, "refractive_index_at_589_nm": 1.85, "refractive_index_at_589_nm_by_polarisation": {"at 14° from b": 1.81, "at 32° from c": 1.84, "at 32° from a": 1.9}, "birefringence_at_long_wavelengths": 0.066, "birefringence_at_589_nm": 0.093, "abbe_number": null, "onset_of_direct_absorption_at_1_per_μm_eV": 2.69, "onset_above_band_gap_eV": 0.05, "onset_of_direct_absorption_at_10_per_μm_eV": 3.94, "direct_absorption_at_589_nm_per_μm": 0, "efficiency_of_an_ideal_solar_cell_0.5_μm_thick_by_direct_absorption_percent": 5.1}, "structure": {"cell": {"a": 6.283, "b": 8.439, "c": 10.81, "alpha": 84.91, "beta": 85.94, "gamma": 87.89}, "sites": [["Cr", "2i", 0.0388, 0.2308, 0.2075], ["H", "2i", 0.2103, 0.0287, 0.5074], ["H", "2i", 0.2191, 0.7815, 0.4563], ["H", "2i", 0.1353, 0.1242, 0.86], ["H", "2i", 0.1873, 0.4179, 0.6986], ["H", "2i", 0.1431, 0.1381, 0.6376], ["H", "2i", 0.1689, 0.586, 0.5215], ["H", "2i", 0.2253, 0.0054, 0.9904], ["H", "2i", 0.2221, 0.4065, 0.8604], ["H", "2i", 0.2405, 0.5571, 0.0218], ["H", "2i", 0.2347, 0.7559, 0.0622], ["H", "2i", 0.4131, 0.0968, 0.5926], ["H", "2i", 0.4335, 0.6501, 0.4981], ["H", "2i", 0.4111, 0.0917, 0.8763], ["H", "2i", 0.4469, 0.4203, 0.7518], ["H", "2i", 0.4792, 0.6632, 0.0136], ["C", "2i", 0.2545, 0.8993, 0.6848], ["C", "2i", 0.2531, 0.0481, 0.6007], ["C", "2i", 0.2618, 0.7427, 0.6519], ["C", "2i", 0.2582, 0.894, 0.8189], ["C", "2i", 0.269, 0.6373, 0.7649], ["C", "2i", 0.2693, 0.6879, 0.525], ["C", "2i", 0.2557, 0.0359, 0.8909], ["C", "2i", 0.2805, 0.4606, 0.7696], ["C", "2i", 0.2831, 0.7322, 0.8664], ["C", "2i", 0.3088, 0.6738, 0.9983], ["O", "2i", 0.1279, 0.2944, 0.0734], ["Cl", "2i", 0.2038, 0.365, 0.3383], ["Cl", "2i", 0.2173, 0.0009, 0.2512]], "relaxed_in": "r²SCAN+rVV10", "starting_structure": "a measured one from the Crystallography Open Database"}, "ground_state": {"method": "r²SCAN+rVV10", "program": "dft", "energy_above_hull_meV_per_atom": 129, "magnetic_order": "ferromagnetic", "kind_of_order_is_decided_in_this_method": false}, "notes_on_the_results": {"notes": ["Every transition is moved up by 1.24 eV, which makes the least direct gap 2.68 eV, as in HSE06. The band gap in HSE06 is 2.64 eV, and without phonons nothing is absorbed between the two.", "The transition across r²SCAN+rVV10's least direct gap, at the zone-boundary point k = (0.5, 0, 0), is weak: its Kane energy 2|p|²/m is 0.02 eV, as a mean over polarisations. The first transition at that point whose mean Kane energy is 1 eV or more lies 2.31 eV higher.", "Some polarisation reaches 1 per μm at 2.68 eV, and each has done so by 3.46 eV. But they don't all reach it at once until 3.71 eV.", "Up to 10 eV, the mean ε₂, smoothed by 0.1 eV, has 5 peaks, of which the lowest in energy and the most prominent are 0.81 at 3.9 eV, 3.1 at 4.8 eV, 2.3 at 5.7 eV and 3.6 at 7.5 eV.", "The mean index rises by 0.0593 from 656 to 486 nm, for an Abbe number of 14.4, which doesn't count, since the crystal absorbs at or near those wavelengths.", "Sunlight (AM1.5G) offers 4.6 mA/cm² above the band gap of 2.64 eV, of which a film 500 nm thick on a mirror, with no reflection at its front, absorbs 2.4. With only the radiative loss of a perfect absorber with that gap, a film's efficiency would be 5.1%.", "The remaining notes are on the crystal's structure and ground state.", "Its volume ends 6% smaller than in the measured structure from which it began. The calculation leaves out thermal and zero-point expansion.", "The magnetic order is undecided, since the lowest states are too close to rank with confidence.", "The gap depends on the order: in r²SCAN+rVV10 and on the same k-points, another state, with opposed spins and no net moment, has a gap that is 0.06 eV wider."]}, "run_times": {"this_property": ["HSE06 single point with band energies (58 atoms, 12 k-points, bands at 5 k-points, spin-polarised): 61 s on 32 vCPUs (Intel Xeon).", "r²SCAN+rVV10 single point with independent-particle optics (58 atoms, 72 k-points, 36-point k-mesh for the optics, 239 bands, k·p interpolation between the k-points, spin-polarised): 99 s on 16 vCPUs (AMD EPYC).", "r²SCAN+rVV10 single point with independent-particle optics (58 atoms, 72 k-points, 1 k-point for the optics, 80 empty bands, spin-polarised): 1.8 min on 16 vCPUs (AMD EPYC).", "Together these used 87 vCPU-minutes."]}}